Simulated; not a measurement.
{"material": "Pd₃Sn with Al on 1 of 5 Sn sites", "family": "alloyed compounds of solder joints and wire bonds", "design": {"compound": "Pd3Sn", "pad_additive": "none", "pad_percent": 50, "solder_additive": "Al", "solder_percent": 20}, "formula": "Pd15Sn4Al", "started_from": "a measured structure of the plain compound (Shelton et al., The Canadian Mineralogist 19, 599, 1981; Crystallography Open Database 9004160)", "space_group_of_that_start": "Pm-3m", "method": "r²SCAN, at 0 K, with the cell and atoms relaxed and without spin–orbit coupling", "check_against_measurements": {"summary": "For plain compounds the change of volume passed its check against diffraction, where differences between two missed by 1.6 percentage points (root mean square, 106 crystals), or 2.1 for those of Fe and Co (19). So did an additive's effect on it in alloys without Fe or Co, missing by 0.8 in 10 series. The heat was compared with calorimetry on 52 crystals, and on 11 additions, whose effects it missed by 3.7 kJ for each mole of atoms, against a bar of 2.5, and the energy above rivals is unchecked.", "properties": {"change of volume": {"bar": "missed, with an error in an additive's effect of 1.01 percentage points in alloys with Fe or Co, the only ones that missed, against a bar of 1 and 1.7 for predicting no change", "least_change_taken_as_resolved": "2.2 percentage points"}, "heat of reaction": {"bar": "missed, with an error in a change of 11 kJ for each mole of atoms, against a bar of 8 and 27 for predicting no change", "least_change_taken_as_resolved": "11.1 kJ/mol of atoms"}}}, "warnings": "The compound is in the lowest of the ordered structures that were tried, which isn't always the one that is known, and it may form only when hot or under pressure. Most measured compounds of Cu, Ni, Fe and Co give out more heat than is calculated, so a positive heat needn't mean that one doesn't form. The rivals are the elements and a list of binary compounds, calculated in the same way, with no solid solutions or ternary compounds. Phonons aren't tested.", "volume_change_on_forming_from_the_solid_elements_percent": -10.15, "heat_of_formation_kJ_per_mole_of_atoms": -52.88, "energy_above_its_rivals_kJ_per_mole_of_atoms": 1.56, "rivals_lowest_mixture_by_shares_of_the_atoms": {"Pd2Al": 0.1, "Pd3Sn": 0.8, "Pd5Al": 0.1}, "largest_move_of_an_atom_on_relaxing_angstrom": 0.05, "largest_strain_of_the_cells_shape_percent": 0.1, "passes_the_test_of_stability": true, "test_of_stability": "On relaxing, no atom moves by over 0.6 Å and the cell's shape strains by at most 12%. The crystal also lies at most 5 kJ for each mole of atoms above its rivals, or, if the compound without additives already lies above its own rivals, at most 5 kJ more than that.", "volume_cubic_angstrom_per_atom": 15.725, "density_g_per_cm3": 11.078, "structure_before_relaxing": {"cell_angstrom": [[8.4381, -2.8127, 0.0], [8.4381, 2.8127, 0.0], [-1.8751, 0.0, 6.6296]], "symbols": ["Pd", "Pd", "Pd", "Al", "Pd", "Pd", "Pd", "Sn", "Pd", "Pd", "Pd", "Sn", "Pd", "Pd", "Pd", "Sn", "Pd", "Pd", "Pd", "Sn"], "fractional_positions": [[0.9, 0.4, 0.1], [0.8, 0.3, 0.7], [0.5, 0.5, 0.0], [0.0, 0.0, 0.0], [0.1, 0.6, 0.9], [0.0, 0.5, 0.5], [0.7, 0.7, 0.8], [0.2, 0.2, 0.8], [0.3, 0.8, 0.7], [0.2, 0.7, 0.3], [0.9, 0.9, 0.6], [0.4, 0.4, 0.6], [0.5, 0.0, 0.5], [0.4, 0.9, 0.1], [0.1, 0.1, 0.4], [0.6, 0.6, 0.4], [0.7, 0.2, 0.3], [0.6, 0.1, 0.9], [0.3, 0.3, 0.2], [0.8, 0.8, 0.2]]}, "structure_after_relaxing": {"cell_angstrom": [[8.4315, -2.814, 0.0032], [8.4315, 2.814, 0.0032], [-1.8711, 0.0, 6.6268]], "symbols": ["Pd", "Pd", "Pd", "Al", "Pd", "Pd", "Pd", "Sn", "Pd", "Pd", "Pd", "Sn", "Pd", "Pd", "Pd", "Sn", "Pd", "Pd", "Pd", "Sn"], "fractional_positions": [[0.90027, 0.39402, 0.09879], [0.80254, 0.29576, 0.7045], [0.5, 0.5, -0.0], [0.0, 0.0, -0.0], [0.09973, 0.60598, 0.90121], [0.0, 0.5, 0.5], [0.70002, 0.70002, 0.80147], [0.20017, 0.20017, 0.80045], [0.29576, 0.80254, 0.7045], [0.19746, 0.70424, 0.2955], [0.90158, 0.90158, 0.60465], [0.40105, 0.40105, 0.59946], [0.5, -0.0, 0.5], [0.39402, 0.90027, 0.09879], [0.09842, 0.09842, 0.39535], [0.59895, 0.59895, 0.40054], [0.70424, 0.19746, 0.2955], [0.60598, 0.09973, 0.90121], [0.29998, 0.29998, 0.19853], [0.79983, 0.79983, 0.19955]]}, "additives_sites": "One ordered arrangement, the lowest that the learned potential PET-MAD found on relaxing candidates. It also gave the starting volume.", "unused_percentage": "Where the design's additive is \"none\", nothing is added, and the percentage beside it has no effect.", "run_times": ["search of arrangements with the learned potential PET-MAD (20 atoms): 15 s on 16 vCPUs (AMD EPYC).", "r²SCAN relaxation of the cell, 2 runs (20 atoms): 184 to 196 s each on 16 vCPUs (AMD EPYC).", "r²SCAN bands in the DFT code (20 atoms): 45 s on 16 vCPUs (AMD EPYC)."]}